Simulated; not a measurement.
{"subject": "A step of wet etching: the Ge–Ge bond of Ge(OGeH₃)₂(GeH₃)–GeH₃, attacked in water by HO₂⁻, as an oxidant, with 3 further water molecules", "context": "The cluster is a free molecule that stands for one site of germanium under its native oxide, with no lattice to hold it. The etchant is met in the SC-1 clean. Clusters and etchants are crossed systematically, so this needn't be a workable etch, and one step's rate isn't a film's etch rate.", "cluster_smiles": "[GeH3][O][Ge:1]([GeH3])([O][GeH3])[GeH3:2]", "etchant_smiles": "[O-:3][OH:4]", "numbered_atoms": "1 is the centre, 2 leaves it, and 3 or an atom like it attacks, and parts from 4. Protons on N, O, S and halogens are free to move, so the names are of the starting forms.", "total_charge": -1, "method": {"search": "A learned potential (OrbMol-v2), with a correction for the solvent that we fitted to DFT, searched at random for the complexes, intermediates and saddles, with protons passing directly or by way of the other molecules. It kept only paths on which the named etchant breaks the named bond, though a water may bind the centre too, and which leave the cluster's other bonds whole. So an attack by another of the molecules, on another bond or on a capping group may be faster. Most of that search ran on a quicker network that we taught to copy the potential, which then refined the lowest. All structures are closed shells, so no path by way of radicals, or of the solid's own electrons and holes, was searched.", "structures_and_vibrations": "B3LYP-D4 in PySCF, in a C-PCM continuum of water with SMD's radii (but at least 2 Å for metals), then converged the lowest candidates, followed each saddle downhill to both its ends by relaxations in short steps, and gave the vibrations, by differences of its forces. Its basis is def2-SVP on H to F, and def2-TZVP on heavier atoms without the main groups' f functions, with diffuse functions on N, chalcogens and halogens. Every structure, vibration and energy here is from DFT or beyond. ", "energies": "Final energies are single points by PySCF, in the def2-TZVPD basis with density fitting, in SMD's continuum of water at 25 °C, with SMD18's radii for Br and I and at least 2 Å for each metal. Elements past Kr have def2's scalar-relativistic core potentials, and there is no other relativity, no spin–orbit coupling and no counterpoise correction. The second continuum is C-PCM, with 1.2 times the van der Waals radii (1.32 Å for H, and at least 2.4 Å for metals) and no surface tensions. The values in a vacuum are on the same structures. There most ions with two or more negative charges don't bind their last electrons, which only the basis holds in.", "charges_and_bond_orders": "Charges, Wiberg's bond orders (both in intrinsic atomic orbitals) and frontier levels are ωB97M-V's in SMD. Atoms are numbered by their lines in that point's own structure, and angles are in degrees.", "free_energies": "A free energy adds to each method's energy the zero-point and thermal terms of a rigid rotor and harmonic oscillator, with Grimme's free-rotor entropy for soft modes, at 1 mol/L. Each state is the lowest arrangement that was found for it, with no symmetry number or entropy of conformers, so values are for one bond. Changes of conformer and of hydrogen bonds, the moves of protons away from an intermediate's centre or within the reactants' and products' complexes, and a metal's uptake of water are all taken to be fast.", "barriers_and_rates": "The barrier is the largest rise in free energy along the path, from the separate reactants, their complex, or any intermediate that is reached before that rise's top. B3LYP-D4, with estimated thermal terms, judges which minima off the path are so reached. But where such a minimum seemed deep enough to raise the barrier, and its way in lay within about 30 kJ/mol of that top, ωB97M-V at 25 °C settles it for all methods. Every method's barrier is along the path that is lowest by ωB97M-V, which needn't be its own lowest. Rates are Eyring's, with no tunnelling or recrossing. The continuum is that of pure water at 25 °C at every temperature, which is a rough stand-in for a hot or concentrated bath, and its own entropy is counted in the energy. Bringing molecules together costs a gas's entropy here, so a barrier from the separate reactants probably grows too fast with temperature, by roughly 15 kJ/mol in 100 K, and these rates give no reliable activation energy."}, "known_errors": "These calculations missed their check against measurements, in every method. On 31 measured rates of molecules in water, ωB97M-V's barriers are 13 kJ/mol (17%) off on average, which is over a hundredfold in rate. It orders 49 of 53 clearly different pairs of molecules' rates rightly, but its differences are about as far off as the measured ones are large. Against 19 etch rates of Si, Ge and their compounds, each taken as one site's barrier, it's 27 kJ/mol (30%) off, and orders only 16 of 21 clear pairs rightly, so it doesn't predict selectivities. Its 22 activation energies are 30 kJ/mol (51%) too low on average. No molecule tested an oxidation, fluoride's attack on Si, or any bond of Si or Ge but Si–O, and nothing tested HfO₂, ZrO₂, a low-k film or any III–V compound but AlN. For bonds of Ge, ωB97M-V rightly makes SiGe slower than Si in TMAH, but with a barrier 40 kJ/mol (46%) too high. That of Ge in H₂O₂ is 57 (83%) too high, which wrongly makes it slower than Si there, though it really etches far faster. In our oxidations by peroxides, ωB97M-V is on average 14 kJ/mol (about 12% of the barrier) above CCSD(T) at 100 highest saddles whose O–O is over 1.7 Å, by up to 49, but on average level with it at 292 shorter ones. So a barrier with a long O–O is probably too high, and its choice between two mechanisms with unlike O–O lengths is unreliable. The products' complex is the lowest oxidised form that was found, which may lie further steps beyond the last saddle. In our own tests, three new searches in place of the one, with an earlier and less thorough way of following them up, moved 102 barriers by 4 kJ/mol (6%) on average, 13 of them by over 10, and by at most 26. Converging and vibrating the structures again in a triple-zeta basis on every atom moved 21 smaller cases' barriers by 1.2 kJ/mol (1.4%) on average, and by at most 4. The forces leave out the grid's response. Adding it, on a finer grid, moved 34 structures' free energies by 0.3 kJ/mol on average (0.4% of a typical barrier), and by at most 3.", "separate_reactants": {"about": "The zero of every level is the cluster alone at 1 mol/L, and the etchant together with its waters at 1 mol/L, each in the continuum. The etchant's waters are arranged as in a further search, for forms with fewer hydrogen bonds, whose softer vibrations lower the free energy. ", "cluster": {"centre": "Ge3", "centre's_charge": 0.91, "centre's_neighbours": [{"atoms": "Ge3–Ge5", "group": "GeH₃, which leaves", "length_ang": 2.447, "bond_order": 0.93, "charge": 0.26}, {"atoms": "Ge3–O2", "group": "O(Ge)", "length_ang": 1.816, "bond_order": 0.75, "charge": -0.95, "hydrogen_bonds_accepted": 0, "angle_from_the_leaving_atom": 105}, {"atoms": "Ge3–Ge4", "group": "GeH₃", "length_ang": 2.448, "bond_order": 0.92, "charge": 0.26, "angle_from_the_leaving_atom": 121}, {"atoms": "Ge3–O6", "group": "O(Ge)", "length_ang": 1.815, "bond_order": 0.75, "charge": -0.94, "hydrogen_bonds_accepted": 0, "angle_from_the_leaving_atom": 111}], "highest_filled_eV": -8.86, "lowest_empty_eV": 0.987}, "etchant_with_its_waters": {"molecules": "HO₂⁻ + 3 H₂O", "highest_filled_eV": -8.871, "imaginary_modes_counted_as_real_per_cm": ["54i"]}}, "mechanism": "oxidation in several steps", "lowest_path_found": [{"point": "the reactants' complex", "molecules": "Ge₅H₁₂O₂ + HO₂⁻ + 3 H₂O", "free_energy_at_25_C_kJ_per_mol": {"ωB97M-V": 32.4, "PBE0-D3(BJ)": 34.0, "r²SCAN-D4": 28.9, "LC-ωPBE-D3(BJ)": 36.6, "ωB97M-V in C-PCM": 45.3}, "energy_without_thermal_terms_by_ωB97M-V_kJ_per_mol": -49.8, "centre": "Ge3", "centre's_charge": 0.9, "centre's_neighbours": [{"atoms": "Ge3–Ge7", "group": "GeH₃, which leaves", "length_ang": 2.454, "bond_order": 0.92, "charge": 0.24}, {"atoms": "Ge3–O2", "group": "O(Ge)", "length_ang": 1.827, "bond_order": 0.71, "charge": -0.9, "hydrogen_bonds_accepted": 2, "angle_from_the_leaving_atom": 110}, {"atoms": "Ge3–Ge4", "group": "GeH₃", "length_ang": 2.446, "bond_order": 0.93, "charge": 0.26, "angle_from_the_leaving_atom": 119}, {"atoms": "Ge3–O5", "group": "O(Ge)", "length_ang": 1.814, "bond_order": 0.76, "charge": -0.9, "hydrogen_bonds_accepted": 1, "angle_from_the_leaving_atom": 111}]}, {"point": "saddle 1", "what": "Between the two ends of its descents, Ge3–O8 forms.", "unstable_mode_per_cm": "24i", "that_mode_mostly_changes": ["Ge3–O8"], "free_energy_at_25_C_kJ_per_mol": {"ωB97M-V": 43.4, "PBE0-D3(BJ)": 49.4, "r²SCAN-D4": 40.6, "LC-ωPBE-D3(BJ)": 50.2, "ωB97M-V in C-PCM": 42.2}, "energy_without_thermal_terms_by_ωB97M-V_kJ_per_mol": -33.1, "centre": "Ge3", "centre's_charge": 0.9, "centre's_neighbours": [{"atoms": "Ge3–Ge7", "group": "GeH₃, which leaves", "length_ang": 2.446, "bond_order": 0.92, "charge": 0.24}, {"atoms": "Ge3–O2", "group": "O(Ge)", "length_ang": 1.842, "bond_order": 0.68, "charge": -0.95, "hydrogen_bonds_accepted": 0, "angle_from_the_leaving_atom": 102}, {"atoms": "Ge3–Ge4", "group": "GeH₃", "length_ang": 2.44, "bond_order": 0.93, "charge": 0.27, "angle_from_the_leaving_atom": 126}, {"atoms": "Ge3–O5", "group": "O(Ge)", "length_ang": 1.828, "bond_order": 0.71, "charge": -0.89, "hydrogen_bonds_accepted": 2, "angle_from_the_leaving_atom": 111}, {"atoms": "Ge3–O8", "group": "O(O)", "length_ang": 2.867, "bond_order": 0.09, "charge": -0.58, "hydrogen_bonds_accepted": 2, "angle_from_the_leaving_atom": 77}]}, {"point": "intermediate 1", "what": "an adduct", "molecules": "Ge₅H₁₃O₄⁻ + 3 H₂O", "free_energy_at_25_C_kJ_per_mol": {"ωB97M-V": 27.7, "PBE0-D3(BJ)": 34.1, "r²SCAN-D4": 22.1, "LC-ωPBE-D3(BJ)": 36.2, "ωB97M-V in C-PCM": 15.1}, "energy_without_thermal_terms_by_ωB97M-V_kJ_per_mol": -62.6, "centre": "Ge3", "centre's_charge": 0.9, "centre's_neighbours": [{"atoms": "Ge3–Ge7", "group": "GeH₃, which leaves", "length_ang": 2.455, "bond_order": 0.91, "charge": 0.23}, {"atoms": "Ge3–O2", "group": "O(Ge)", "length_ang": 1.857, "bond_order": 0.67, "charge": -0.89, "hydrogen_bonds_accepted": 2, "angle_from_the_leaving_atom": 125}, {"atoms": "Ge3–Ge4", "group": "GeH₃", "length_ang": 2.451, "bond_order": 0.92, "charge": 0.22, "angle_from_the_leaving_atom": 122}, {"atoms": "Ge3–O5", "group": "O(Ge)", "length_ang": 1.962, "bond_order": 0.5, "charge": -0.94, "hydrogen_bonds_accepted": 1, "angle_from_the_leaving_atom": 92}, {"atoms": "Ge3–O8", "group": "O(O)", "length_ang": 2.076, "bond_order": 0.41, "charge": -0.55, "hydrogen_bonds_accepted": 1, "angle_from_the_leaving_atom": 86}]}, {"point": "saddle 2", "what": "Between the two ends of its descents, Ge7–O8 forms, Ge3–Ge7 breaks and O8–O9 breaks.", "unstable_mode_per_cm": "492i", "that_mode_mostly_changes": ["O8–O9", "Ge7–O8"], "free_energy_at_25_C_kJ_per_mol": {"ωB97M-V": 87.8, "PBE0-D3(BJ)": 75.5, "r²SCAN-D4": 38.7, "LC-ωPBE-D3(BJ)": 116.0, "ωB97M-V in C-PCM": 71.4}, "energy_without_thermal_terms_by_ωB97M-V_kJ_per_mol": 9.6, "centre": "Ge3", "centre's_charge": 1.07, "centre's_neighbours": [{"atoms": "Ge3–Ge7", "group": "GeH₃(O), which leaves", "length_ang": 2.63, "bond_order": 0.59, "charge": 0.15}, {"atoms": "Ge3–O2", "group": "O(Ge)", "length_ang": 1.829, "bond_order": 0.68, "charge": -0.91, "hydrogen_bonds_accepted": 1, "angle_from_the_leaving_atom": 98}, {"atoms": "Ge3–Ge4", "group": "GeH₃", "length_ang": 2.472, "bond_order": 0.85, "charge": 0.21, "angle_from_the_leaving_atom": 99}, {"atoms": "Ge3–O5", "group": "O(Ge)", "length_ang": 1.901, "bond_order": 0.56, "charge": -0.91, "hydrogen_bonds_accepted": 2, "angle_from_the_leaving_atom": 154}, {"atoms": "Ge3–O8", "group": "O(Ge)(O)", "length_ang": 1.866, "bond_order": 0.64, "charge": -0.55, "hydrogen_bonds_accepted": 0, "angle_from_the_leaving_atom": 66}], "other_changing_bonds": [{"atoms": "Ge7–O8", "length_ang": 2.531, "bond_order": 0.21}, {"atoms": "O8–O9", "length_ang": 1.677, "bond_order": 0.76}]}, {"point": "the products' complex", "molecules": "Ge₄H₉O₃⁻ + GeH₄O + 3 H₂O", "free_energy_at_25_C_kJ_per_mol": {"ωB97M-V": -351.3, "PBE0-D3(BJ)": -337.4, "r²SCAN-D4": -350.9, "LC-ωPBE-D3(BJ)": -349.1, "ωB97M-V in C-PCM": -349.1}, "energy_without_thermal_terms_by_ωB97M-V_kJ_per_mol": -434.6, "centre": "Ge3", "centre's_charge": 1.3, "centre's_neighbours": [{"atoms": "Ge3–Ge7", "group": "GeH₃(O), which leaves", "length_ang": 4.135, "bond_order": 0, "charge": 0.81}, {"atoms": "Ge3–O2", "group": "O(Ge)", "length_ang": 1.814, "bond_order": 0.71, "charge": -0.96, "hydrogen_bonds_accepted": 0}, {"atoms": "Ge3–Ge4", "group": "GeH₃", "length_ang": 2.442, "bond_order": 0.88, "charge": 0.21}, {"atoms": "Ge3–O5", "group": "O(Ge)", "length_ang": 1.824, "bond_order": 0.68, "charge": -0.92, "hydrogen_bonds_accepted": 1}, {"atoms": "Ge3–O9", "group": "O", "length_ang": 1.742, "bond_order": 0.95, "charge": -0.98, "hydrogen_bonds_accepted": 3}]}], "barrier": {"at_25_C_kJ_per_mol": {"ωB97M-V": 87.8, "PBE0-D3(BJ)": 75.5, "r²SCAN-D4": 40.6, "LC-ωPBE-D3(BJ)": 116.0, "ωB97M-V in C-PCM": 71.4}, "range_over_the_methods_kJ_per_mol": 75.4, "that_range_as_percent_of_ωB97M-V's_barrier": 86, "by_ωB97M-V_it_runs": "from the separate reactants to saddle 2", "its_parts_by_ωB97M-V_kJ_per_mol": {"energy_in_a_vacuum": -81.4, "the_continuum": 91.1, "zero_point_energy": 11.2, "thermal_enthalpy": -4.8, "minus_T_times_entropy": 71.8}, "the_same_rise_by_the_structures'_B3LYP-D4_kJ_per_mol": 75.6}, "rates": [{"celsius": 25, "barrier_by_ωB97M-V_kJ_per_mol": 87.8, "log10_of_the_rate_per_second_with_1_mol_per_L_of_etchant": {"ωB97M-V": -2.6, "PBE0-D3(BJ)": -0.4, "r²SCAN-D4": 5.7, "LC-ωPBE-D3(BJ)": -7.5, "ωB97M-V in C-PCM": 0.3}, "log10_of_the_dilute_rate_constant_from_the_separate_reactants_by_ωB97M-V_L_per_mol_s": -2.6}, {"celsius": 80, "barrier_by_ωB97M-V_kJ_per_mol": 100.3, "log10_of_the_rate_per_second_with_1_mol_per_L_of_etchant": {"ωB97M-V": -2.0, "PBE0-D3(BJ)": -0.1, "r²SCAN-D4": 5.1, "LC-ωPBE-D3(BJ)": -6.1, "ωB97M-V in C-PCM": 0.5}}], "net_reaction": {"about": "That bond's reaction with the neutral reagent, between separate molecules in the continuum with no explicit water, each at 1 mol/L but for water, which is pure. The path's own products may differ from these, as by taking up water. Against eight measured equilibria, ωB97M-V's net reactions are 28 kJ/mol (109%) too favourable for the four in which HF replaces a borate's OH, and 6 (47%) off on average for the rest.", "smiles": "OO + [GeH3][O][Ge]([GeH3])([GeH3])[O][GeH3] >> O + [GeH3][O][Ge]([GeH3])([O][GeH3])[O][GeH3]", "free_energy_at_25_C_kJ_per_mol": {"ωB97M-V": -379.2, "PBE0-D3(BJ)": -360.9, "r²SCAN-D4": -371.4, "LC-ωPBE-D3(BJ)": -377.8, "ωB97M-V in C-PCM": -378.9}, "energy_without_thermal_terms_by_ωB97M-V_kJ_per_mol": -397.9}, "other_saddles_or_held_points": {"about": "These are the structures' own B3LYP-D4 energies, with no thermal terms, above the reactants' complex. None is on the paths above.", "list": [{"between": ["the reactants' complex", "the products' complex"], "is_a_saddle": true, "energy_kJ_per_mol": 71.3, "changing_bonds_ang": ["Ge–Ge 2.65", "Ge–O 2.53", "O–O 1.71"]}]}, "starts_in_the_search": 7644, "doubts": ["Some of these results are doubtful; see the notes after them."], "series": ["Ge–GeH₃, with GeH₃ or OGeH₃ on the centre, in which what changes is the number of OGeH₃ groups on the centre", "Ge(OGeH₃)₂(GeH₃)–GeH₃ with each etchant"], "structures_ang": {"the separate cluster": ["Ge 1.355 -1.612 1.815", "O 1.202 -0.003 0.991", "Ge 0.255 0.313 -0.527", "Ge 1.249 -0.912 -2.399", "Ge -0.002 2.745 -0.608", "O -1.348 -0.492 -0.255", "Ge -2.552 -0.132 1.053", "H 0.048 -1.889 2.579", "H 2.550 -1.450 2.767", "H 1.610 -2.682 0.737", "H 0.749 -0.321 -3.731", "H 2.783 -0.789 -2.339", "H 0.853 -2.399 -2.327", "H 1.380 3.412 -0.741", "H -0.868 3.133 -1.821", "H -0.684 3.235 0.684", "H -3.147 -1.495 1.439", "H -1.819 0.532 2.231", "H -3.613 0.807 0.452"], "the reactants' complex": ["Ge -0.383 1.080 3.114", "O -0.266 0.419 1.422", "Ge 0.883 -0.848 0.780", "Ge -0.199 -3.032 0.986", "O 0.896 -0.454 -0.990", "Ge 1.854 0.839 -1.847", "Ge 3.114 -0.534 1.755", "O -1.415 -0.965 -2.362", "O -2.314 0.145 -2.027", "O -1.103 2.145 -0.647", "O -2.852 -0.479 0.511", "O -1.971 1.653 -4.140", "H -1.163 0.057 3.957", "H -1.143 2.403 2.951", "H 1.049 1.277 3.638", "H -1.062 -3.329 -0.252", "H -1.079 -3.034 2.250", "H 0.884 -4.119 1.126", "H 3.157 0.170 -2.321", "H 2.134 1.972 -0.850", "H 0.974 1.278 -3.024", "H 3.498 0.956 1.783", "H 3.124 -1.098 3.187", "H 4.128 -1.311 0.894", "H -2.720 -0.253 -0.457", "H -1.509 1.425 -1.202", "H -0.753 1.647 0.120", "H -2.015 -0.183 0.920", "H -0.598 -0.768 -1.841", "H -1.027 1.869 -4.112", "H -2.120 1.074 -3.323"], "saddle 1": ["Ge -3.880 0.512 -0.256", "O -2.401 -0.518 -0.180", "Ge -0.653 0.050 -0.061", "Ge -0.478 1.154 2.108", "O 0.107 -1.613 -0.025", "Ge -0.780 -3.146 -0.458", "Ge -0.293 1.110 -2.235", "O 2.074 0.924 0.081", "O 2.991 0.624 1.190", "O 2.506 -1.047 -1.579", "O 2.041 -1.908 1.818", "O 2.087 3.521 0.048", "H -3.547 1.901 0.321", "H -4.308 0.616 -1.732", "H -4.943 -0.213 0.587", "H -0.108 2.637 1.930", "H 0.566 0.466 3.002", "H -1.852 1.072 2.811", "H 0.346 -4.192 -0.483", "H -1.425 -2.967 -1.841", "H -1.815 -3.454 0.634", "H -1.438 2.125 -2.446", "H -0.412 0.018 -3.318", "H 1.050 1.838 -2.390", "H 2.690 -0.270 1.478", "H 1.733 -1.561 -1.285", "H 2.412 -0.231 -0.989", "H 1.298 -1.834 1.162", "H 1.608 -1.885 2.685", "H 2.737 3.771 -0.623", "H 2.088 2.503 0.045"], "intermediate 1": ["Ge -0.512 -2.742 -0.287", "O -0.068 -1.147 -1.036", "Ge 0.787 0.177 -0.054", "Ge 2.945 -0.607 0.804", "O -0.382 -0.310 1.444", "Ge -0.051 -0.055 3.190", "Ge 0.098 2.530 0.063", "O 1.594 0.673 -1.901", "O 1.902 -0.523 -2.683", "O -2.899 0.341 0.785", "O -0.486 1.652 -3.382", "O -2.356 0.013 -1.966", "H -0.489 -3.714 -1.483", "H -1.922 -2.652 0.315", "H 0.550 -3.120 0.757", "H 2.806 -1.396 2.123", "H 3.642 -1.521 -0.227", "H 3.875 0.598 1.068", "H 1.218 0.806 3.351", "H -1.277 0.665 3.787", "H 0.146 -1.435 3.850", "H 0.992 3.472 -0.770", "H -1.362 2.726 -0.390", "H 0.191 2.973 1.542", "H -1.523 -0.469 -1.742", "H -1.964 0.105 1.052", "H -2.997 1.270 1.039", "H 0.298 1.335 -2.863", "H -1.239 1.212 -2.936", "H -2.688 0.251 -1.072", "H 1.170 -1.108 -2.376"], "saddle 2": ["Ge -0.345 -1.222 3.260", "O -0.799 -0.677 1.596", "Ge 0.204 0.283 0.404", "Ge 2.651 0.121 0.717", "O 0.125 -1.006 -0.990", "Ge 0.024 -2.787 -0.704", "Ge -0.178 2.671 1.438", "O -0.991 1.345 -0.559", "O -1.762 0.625 -1.862", "O 1.634 -0.107 -3.101", "O -0.257 1.948 -3.692", "O -3.282 -0.629 0.297", "H -0.316 0.010 4.183", "H 1.037 -1.895 3.183", "H -1.450 -2.212 3.657", "H 3.201 -1.274 0.355", "H 3.320 1.172 -0.194", "H 3.026 0.449 2.178", "H 0.546 -3.429 -2.002", "H 0.913 -3.154 0.497", "H -1.445 -3.167 -0.448", "H 0.321 3.897 0.628", "H -1.609 3.010 1.930", "H 0.704 2.654 2.727", "H -2.934 -0.186 -0.504", "H 1.069 0.644 -3.381", "H 1.138 -0.489 -2.337", "H -0.869 1.520 -3.035", "H 0.005 2.784 -3.278", "H -2.481 -0.709 0.862", "H -1.201 -0.190 -1.828"], "the products' complex": ["Ge -2.089 3.050 1.405", "O -2.221 1.461 0.543", "Ge -0.838 0.546 -0.191", "Ge -0.170 1.598 -2.290", "O 0.455 0.650 1.091", "Ge 1.893 1.751 1.206", "Ge 2.073 -2.209 -1.208", "O 0.720 -2.780 -0.144", "O -1.335 -1.120 -0.303", "O -1.993 -2.073 2.119", "O -1.589 -1.967 -2.808", "O 0.897 -1.725 2.434", "H -3.500 3.655 1.338", "H -1.653 2.781 2.856", "H -1.054 3.920 0.667", "H -1.341 1.471 -3.283", "H 1.067 0.892 -2.871", "H 0.143 3.089 -2.071", "H 1.495 2.932 2.107", "H 3.000 0.895 1.839", "H 2.263 2.219 -0.211", "H 2.511 -0.805 -0.754", "H 3.185 -3.249 -1.003", "H 1.575 -2.183 -2.666", "H -1.089 -2.055 2.489", "H -1.838 -1.719 1.197", "H -0.073 -2.161 -0.222", "H -1.507 -1.630 -1.865", "H -0.675 -2.143 -3.075", "H 0.948 -2.266 1.614", "H 0.741 -0.825 2.061"]}, "notes_on_the_results": {"doubts": ["For saddle 1: the surface is so flat that the vibrations don't confirm it as a saddle."]}, "run_times": ["search by a learned potential (OrbMol-v2) plus a model of solvation (31 atoms): 724 s on 32 vCPUs (AMD EPYC).", "convergence of saddles, with the descents to their ends, by B3LYP-D4 in C-PCM water, in PySCF, 3 runs (31 atoms): 1,004 to 2,432 s each on 16 vCPUs (AMD EPYC).", "relaxation of the lowest candidates by B3LYP-D4 in C-PCM water, in PySCF, 3 runs (31 atoms): 1,184 to 1,306 s each on 16 vCPUs (AMD EPYC).", "vibrations by B3LYP-D4 in C-PCM water, in PySCF, 5 runs (31 atoms): 1,720 to 2,154 s each on 32 vCPUs (AMD EPYC, Intel Xeon).", "def2-TZVPD single points in PySCF, in four functionals in SMD water, and in ωB97M-V also in C-PCM and a vacuum, 7 runs (31 atoms): 1,116 to 1,838 s each on 8 vCPUs (AMD EPYC, Intel Xeon).", "search by a learned potential (OrbMol-v2) plus a model of solvation, 3 runs (12 to 20 atoms): 257 to 329 s each on 16 vCPUs (AMD EPYC).", "relaxation of the lowest candidates by B3LYP-D4 in C-PCM water, in PySCF, 2 runs (19 to 20 atoms): 415 to 475 s each on 8 vCPUs (AMD EPYC, Intel Xeon).", "vibrations by B3LYP-D4 in C-PCM water, in PySCF, 2 runs (19 to 20 atoms): 810 to 982 s each on 16 vCPUs (AMD EPYC, Intel Xeon).", "relaxation of the lowest candidates by B3LYP-D4 in C-PCM water, in PySCF, 3 runs (3 to 12 atoms): 17 to 139 s each on 4 vCPUs (AMD EPYC).", "vibrations by B3LYP-D4 in C-PCM water, in PySCF, 3 runs (3 to 12 atoms): 7 to 170 s each on 4 vCPUs (AMD EPYC).", "search by a learned potential (OrbMol-v2) plus a model of solvation, 2 runs (3 to 4 atoms): 10 to 60 s each on 4 vCPUs (AMD EPYC).", "def2-TZVPD single points in PySCF, in four functionals in SMD water, and in ωB97M-V also in C-PCM and a vacuum, 5 runs (3 to 20 atoms): 18 to 673 s each on 4 vCPUs (AMD EPYC, Intel Xeon)."]}